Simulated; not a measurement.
{"formula": "TiRu", "space_group": "Pm-3m", "property": "phonon spectrum", "method": {"name": "harmonic phonons by finite displacements in r²SCAN", "program": "The DFT code for the forces and phonopy 4.13 for the interpolation, with our own scripts for the force constants and sums", "known_error": "In our tests on crystals that r²SCAN makes metals without moments, the entropy at 298 K was typically 2% from the measured one and at worst 13% too low (13 crystals), the highest optical frequency at Γ, without any longitudinal shift, typically 4% and at worst 14% (14), and the zone's boundary wasn't tested."}, "notes": ["The force constants are from frozen waves at 6 distinct wavevectors, on a superlattice that is at least 10 Å across.", "The electrons are smeared by 0.15 eV, which weakens any anomaly that comes from the Fermi surface.", "The sums over the modes are given whether or not the crystal survives to each temperature, and leave out anharmonicity, thermal expansion and the electrons' part.", "The k-points can move a metal's low modes far: in our tests a denser mesh raised one by half in one metal, and made a large imaginary one real in another.", "An instability that the Fermi surface causes between the calculated wavevectors could be missed, as could a weak one to a uniform strain.", "The Debye temperature is that of a Debye spectrum with the same mean frequency, and can lie far from the usual one, which rests on the sound waves.", "The dispersion's lines are in the reciprocal axes of the conventional cell, and run from Γ up to the wave that doubles the primitive cell. A point with * is interpolated, which is least sure for the lowest branches, and can make a real mode imaginary."], "structure": {"cell": {"a": 3.066}, "sites": [["Ti", "1a", 0, 0, 0], ["Ru", "1b", 0.5, 0.5, 0.5]], "relaxed_in": "r²SCAN", "starting_structure": "a measured one from the Crystallography Open Database"}, "values": {"has_imaginary_modes": false, "highest_frequency_cm-1": 385, "optical_frequencies_at_gamma_cm-1": [227, 227, 227], "frequencies_at_zone_boundary_cm-1": {"X": [168, 168, 173, 173, 225, 385], "M": [170, 191, 208, 208, 293, 293], "R": [230, 230, 230, 279, 279, 279]}, "dispersion_cm-1": {"(ζ, 0, 0)": {"ζ = 0": [0, 0, 0, 227, 227, 227], "ζ = 1/8*": [46, 46, 95, 224, 224, 254], "ζ = 1/4*": [92, 92, 168, 214, 214, 313], "ζ = 3/8*": [135, 135, 196, 196, 211, 365], "ζ = 1/2": [168, 168, 173, 173, 225, 385]}, "(ζ, ζ, 0)": {"ζ = 0": [0, 0, 0, 227, 227, 227], "ζ = 1/8*": [64, 77, 122, 221, 239, 259], "ζ = 1/4": [123, 144, 198, 207, 263, 299], "ζ = 3/8*": [162, 191, 194, 218, 285, 299], "ζ = 1/2": [170, 191, 208, 208, 293, 293]}, "(ζ, ζ, ζ)": {"ζ = 0": [0, 0, 0, 227, 227, 227], "ζ = 1/8*": [90, 90, 139, 236, 236, 263], "ζ = 1/4*": [169, 169, 201, 254, 254, 285], "ζ = 3/8*": [216, 217, 217, 271, 271, 279], "ζ = 1/2": [230, 230, 230, 279, 279, 279]}}, "density_of_states": {"bin_width_cm-1": 20, "percent_of_modes": [0, 0, 0, 1, 1, 2, 3, 5, 9, 14, 23, 10, 7, 7, 8, 4, 2, 2, 1, 0]}, "mean_frequency_cm-1": 219, "mean_frequency_by_element_cm-1": {"Ti": 248, "Ru": 190}, "debye_temperature_of_the_mean_frequency_K": 420, "widest_gap_cm-1": 0, "zero_point_energy_meV_per_atom": 40.7, "vibrational_free_energy_meV_per_atom": {"50 K": 41, "100 K": 39, "200 K": 27, "298 K": 5, "600 K": -105, "1000 K": -308}, "vibrational_entropy_J_per_K_mol_atoms": {"50 K": 0.9, "100 K": 5.8, "200 K": 17.2, "298 K": 25.8, "600 K": 42.4, "1000 K": 54.9}, "isochoric_heat_capacity_J_per_K_mol_atoms": {"50 K": 2.9, "100 K": 11.9, "200 K": 20.2, "298 K": 22.6, "600 K": 24.3, "1000 K": 24.7}, "isochoric_specific_heat_at_298_K_J_per_g_K": 0.304, "mean_on_site_force_constant_N_per_m": {"Ti": 183, "Ru": 224}, "rms_displacement_along_one_axis_at_298_K_Å": {"Ti": 0.061, "Ru": 0.053}, "rms_displacement_along_one_axis_at_0_K_Å": {"Ti": 0.039, "Ru": 0.031}}, "ground_state": {"method": "r²SCAN", "program": "dft", "energy_above_hull_meV_per_atom": 0, "magnetic_order": "none"}, "notes_on_the_results": {"notes": ["The zone's boundary is listed only where a wave doubles the cell. The softest mode there has 100% of its kinetic energy on Ru, and moves the atoms mostly across the wavevector. Ru moves furthest.", "The spectrum has no gap wider than 6 cm⁻¹."]}, "run_times": {"this_property": ["r²SCAN single point (2 atoms, 8,192 k-points): 7 s on 4 vCPUs (AMD EPYC).", "r²SCAN single point, 7 runs: from 11 s (2 atoms, 8,192 k-points) to 52 s (8 atoms, 2,048 k-points) on 16 vCPUs (AMD EPYC), summing to 3.3 min.", "phonopy, phonon spectrum and thermal properties from given force constants (2 atoms): 2 s on 4 vCPUs (AMD EPYC).", "phonopy, phonon density of states from given force constants (2 atoms): 2 s on 4 vCPUs (AMD EPYC).", "phonopy, phonon dispersion from given force constants (2 atoms): 2 s on 4 vCPUs (AMD EPYC).", "Together these used 54 vCPU-minutes."]}}